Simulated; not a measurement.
{"formula": "Na5V3Cl12", "space_group": "P-62m", "property": "band gap", "method": {"name": "HSE06, without phonons or spin–orbit coupling", "program": "dft", "known_error": "In our tests HSE06 and r²SCAN disagreed on which magnets are half-metals, as on Co₂MnSi and Co₂FeSi, and we have no test of one spin's gap against measurement."}, "notes": ["HSE06 exaggerates a metal's splitting of the spins, and can make a half-metal of one that really has no such gap, or no moments.", "The calculation keeps the crystal's symmetry, so it could miss a gap that needs orbitals or charges to order, or atoms to pair.", "The remaining notes are on the crystal's structure and ground state.", "r²SCAN+U can choose the wrong magnetic order, or give one to a crystal that really has none."], "caution": "The crystal's structure or ground state is in some doubt; see the notes after the results.", "values": {"band_gap_eV": 0.0, "gap_of_one_spin_eV": 6.2, "sizes_of_the_largest_moments_within_atomic_spheres_μB": {"V": 2.27}}, "structure": {"cell": {"a": 11.654, "c": 3.726}, "sites": [["Na", "2c", "1/3", "2/3", 0], ["Na", "3f", 0.2924, 0, 0], ["V", "3g", 0.677, 0, 0.5], ["Cl", "3f", 0.5389, 0, 0], ["Cl", "3f", 0.8196, 0, 0], ["Cl", "6k", 0.2013, 0.4441, 0.5]], "relaxed_in": "r²SCAN+U (U = 1 eV on V)", "starting_structure": "a guess, made by putting other elements into another crystal's structure, and relaxing or resizing it with learned potentials"}, "ground_state": {"method": "r²SCAN+U", "program": "dft", "energy_above_hull_meV_per_atom": 4, "band_gap_eV": 0.0, "magnetic_order": "ferromagnetic", "kind_of_order_is_decided_in_this_method": false}, "notes_on_the_results": {"notes": ["It is a half-metal in HSE06: the minority spin has a gap of 6.20 eV, with the Fermi level about 2.7 eV above the gap's lower edge.", "In r²SCAN+U it is a half-metal too.", "The remaining notes are on the crystal's structure and ground state.", "The magnetic order is undecided, since the lowest states are too close to rank with confidence.", "The crystal comes out as a metal with its U, which suits insulators: a U favours moments, and an order of charges or orbitals that would open a gap can be missed."]}, "run_times": {"this_property": ["HSE06 single point with band energies (20 atoms, 63 k-points, bands at 7 k-points, spin-polarised): 1.9 min on 16 vCPUs (AMD EPYC).", "HSE06 single point with band energies (20 atoms, 63 k-points, bands at 7 k-points, spin-polarised): 2.4 min on 32 vCPUs (Intel Xeon).", "PBEsol+U single point, 2 runs (20 atoms, 16 k-points, spin-polarised): 20 to 26 s each on 4 vCPUs (Intel Xeon).", "PBEsol+U search for the lowest filling of the orbitals (20 atoms, 16 k-points, spin-polarised, light settings): 6.3 min on 4 vCPUs (Intel Xeon).", "Together these used 2.3 vCPU-hours."]}}